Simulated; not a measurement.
{"material": "amorphous SiO₂/largely crystalline HfO₂ with an oxide layer of 75% Yb and 25% Be", "family": "dipole layers between amorphous silica and largely crystalline hafnia", "design": {"dopant": "Be", "codopant": "Yb", "share": 75}, "added_cations_1e14_per_cm2": {"Be": 1.81, "Yb": 5.44}, "method": "Learned potentials made this structure. NEP89 quenched the two films, and PET-MAD relaxed them, and then, with every mass set to 25 u, melted the middle of the stack at 5000 K, held it at 3200 K for 4.5 ps, cooled it to 1400 K in 9 ps and then to 100 K, and relaxed it. r²SCAN in VASP at 420 eV (PAW, Γ point, dipole correction) then relaxed it for up to 12 steps, towards 0.12 eV/Å. Atoms tagged 0 stayed where the potentials put them, and those tagged 2 moved as one body. A threshold shift is the vacuum step of a blank, which is the same stack with a layer of HfO₂, less this stack's. The learned potential is poor for open 4f shells, so it melted Lu in place of Yb, and only the DFT relaxation tells the two apart. There Yb is trivalent, with its 4f electrons held in the core, so their levels are left out of the gap. Our DFT code has no PAW file of Eu, Gd or Yb with 4f in the core, so VASP calculated these cells. The undoped ones are our DFT code's.", "check_against_measurements": "This method missed its check: for six elements, differences between mean shifts were 0.32 V off, where 0.25 was allowed and predicting no change gives 0.44. That supports a large change's direction, and not its size. The other quantities are unchecked. No measured shift was compared for Be. No measured shift was compared for Yb.", "limits": "There is no silicon channel, gate metal or fixed charge, and the layer was put at the interface by hand. The potentials have no explicit long-range electrostatics. PET-MAD's energies favour large dipoles more than r²SCAN's do, so it probably exaggerates differences between layers. The slab's free faces can set its gap. The melt's height is fixed by an assumed volume for each oxide, which the added thickness mostly repeats.", "note": "This is one small glass. Its step scatters from glass to glass by 0.6 to 1.2 V, depending on the layer, so only the mean of many is a prediction. A state's shares are of its weight inside VASP's PAW spheres, and another division would give other shares.", "zero_of_the_shifts": "The blank only adds HfO₂ to HfO₂, which should shift nothing, yet its vacuum step lies 0.26 ± 0.05 V from that of the stack with no layer, for an unknown cause. So the zero of these shifts is unsure by about that much, and those from the blank were mostly more negative than the measured ones.", "threshold_shift_of_all_cells_V": {"mean": -0.31, "standard_error": 0.082, "cells": 125, "mean_from_the_stack_with_no_layer": -0.051}, "r2SCAN": {"vacuum_step_hafnia_less_silica_eV": -0.861, "slab_gap_eV": 4.138, "highest_filled_state_shares": {"O": 0.91, "Si": 0.0, "Hf": 0.09, "Be": 0.0, "Yb": 0.01}, "lowest_empty_state_shares": {"O": 0.25, "Si": 0.02, "Hf": 0.57, "Be": 0.0, "Yb": 0.16}, "threshold_shift_V": -0.23, "largest_force_left_eV_per_angstrom": 0.136, "dopants": {"Be": {"effective_coordination_number": 3.47, "oxygen_bond_angstrom": 1.62, "share_of_its_oxygens_on_Si": 0.71, "share_of_its_oxygens_on_Hf": 0.43}, "Yb": {"effective_coordination_number": 5.04, "oxygen_bond_angstrom": 2.183, "share_of_its_oxygens_on_Si": 0.44, "share_of_its_oxygens_on_Hf": 0.56}}, "Si_O_Si_bridges": 42, "oxygens_on_one_Si": 13, "O_O_bonds": 0}, "structure_from_the_learned_potentials": {"cell_angstrom": [10.5, 10.5, 29.0], "elements": "O O O Si O O Si Si O O O O O O Si O O Si Si O O O Si O O Si Si Si Si O O O Si Si O O O O O O O O O Si O Si O O O O O O Si Si Si O Si O Si O Si O O Si O Si Si O O O O O O O Hf Hf O O O Hf O O O Hf O Hf Hf O O O O Hf O Hf O O Hf O Hf O Hf O O Hf O Hf O O O O O O Hf O O O O Hf Hf Hf O O O O O Hf O Hf O O O Hf Hf Hf O O Hf O Hf O O O O O O Be Yb O Yb O O O Yb O O O O Yb Yb Be Yb O O", "tags": "0101010001001100011110011111000000101000011100110011001110000000111100112121111221111222211111112111122221221222211122112221111212112112212211211111111111111111111", "positions_angstrom": [[1.491, 1.993, 8.893], [1.74, 4.444, 10.129], [9.067, 2.102, 5.387], [5.132, 9.277, 13.187], [9.126, 8.83, 7.545], [10.042, 6.077, 11.878], [10.117, 4.784, 8.269], [3.852, 3.66, 6.556], [1.049, 8.034, 7.611], [5.37, 8.711, 9.952], [8.272, 7.332, 5.544], [5.706, 0.946, 8.114], [5.334, 9.194, 14.789], [0.328, 10.139, 9.012], [5.2, 6.271, 7.17], [8.322, 10.027, 5.349], [3.523, 3.583, 8.116], [1.212, 0.674, 9.877], [0.42, 4.648, 11.221], [5.821, 2.38, 12.206], [7.66, 6.474, 13.68], [2.605, 4.09, 5.644], [10.39, 8.672, 8.547], [2.656, 0.103, 10.253], [10.225, 3.385, 11.973], [5.25, 3.07, 13.584], [6.788, 8.949, 10.726], [9.971, 1.836, 12.324], [1.323, 4.971, 6.018], [8.034, 4.657, 5.741], [4.728, 7.453, 6.165], [4.507, 6.543, 8.618], [7.152, 0.854, 8.865], [3.943, 8.838, 6.46], [3.078, 7.639, 10.496], [4.949, 4.838, 6.466], [9.914, 4.769, 9.842], [9.481, 3.463, 7.565], [6.614, 1.457, 5.668], [8.233, 0.871, 7.646], [0.058, 4.29, 5.279], [7.499, 10.036, 9.76], [3.253, 1.293, 19.522], [4.072, 7.964, 9.273], [1.112, 4.947, 7.646], [1.286, 8.006, 5.999], [0.324, 1.002, 11.212], [3.429, 2.834, 10.715], [4.82, 10.1, 6.034], [6.773, 6.34, 7.432], [3.637, 3.342, 13.407], [10.102, 7.766, 9.834], [9.26, 3.594, 5.948], [5.319, 1.043, 6.524], [2.513, 3.227, 9.372], [2.239, 4.129, 15.9], [7.262, 2.694, 11.388], [9.29, 6.03, 7.629], [9.034, 8.709, 5.92], [0.013, 8.662, 5.271], [8.076, 6.075, 6.548], [2.578, 8.879, 5.61], [1.52, 6.485, 5.521], [8.101, 0.973, 6.023], [6.451, 9.63, 12.168], [3.468, 7.008, 11.956], [9.374, 7.455, 11.206], [9.538, 8.43, 12.483], [3.565, 8.89, 8.04], [4.25, 2.17, 6.128], [6.943, 2.061, 9.914], [7.679, 7.549, 10.895], [6.924, 5.404, 23.023], [5.918, 4.488, 13.987], [4.212, 5.641, 23.123], [4.713, 9.109, 19.44], [0.598, 6.342, 14.968], [1.957, 4.21, 19.686], [8.761, 10.118, 18.67], [4.329, 1.738, 23.162], [8.236, 0.289, 23.165], [9.948, 1.732, 17.291], [4.904, 7.148, 18.856], [10.03, 8.928, 19.799], [4.056, 6.185, 14.833], [6.994, 7.331, 22.336], [1.43, 3.597, 21.554], [5.291, 7.354, 23.556], [0.01, 3.521, 23.142], [2.312, 7.18, 13.025], [6.83, 1.798, 17.741], [10.274, 0.615, 15.743], [2.462, 6.756, 17.128], [0.476, 7.312, 16.82], [8.277, 1.352, 20.775], [9.139, 7.774, 15.745], [9.587, 9.111, 22.958], [4.195, 4.003, 17.996], [5.782, 5.409, 18.469], [3.518, 9.228, 17.866], [2.278, 4.842, 17.843], [8.053, 8.089, 23.729], [8.34, 6.214, 21.192], [9.203, 5.14, 22.717], [5.72, 1.987, 21.729], [4.926, 2.079, 18.825], [2.743, 2.147, 22.081], [4.923, 5.428, 21.308], [0.976, 10.212, 19.672], [2.358, 5.053, 22.56], [3.007, 0.03, 23.322], [8.512, 9.044, 21.248], [6.414, 3.909, 21.575], [7.641, 5.871, 18.627], [3.355, 9.308, 20.953], [0.262, 5.459, 17.726], [10.286, 6.8, 23.202], [4.202, 8.967, 22.792], [2.276, 5.502, 14.24], [8.161, 8.899, 17.182], [4.66, 3.688, 23.637], [5.52, 0.048, 23.283], [8.047, 3.328, 22.621], [8.255, 10.416, 15.886], [9.459, 7.676, 18.279], [9.466, 5.567, 19.336], [6.183, 3.652, 19.626], [9.414, 1.832, 22.499], [5.814, 5.917, 16.528], [0.235, 0.383, 23.11], [9.084, 3.642, 19.332], [8.561, 1.829, 18.742], [6.856, 0.148, 21.657], [9.423, 7.065, 13.934], [0.518, 9.385, 16.748], [2.906, 7.381, 23.018], [1.716, 0.251, 21.589], [0.649, 7.212, 19.938], [1.322, 6.858, 21.811], [5.827, 8.802, 21.389], [0.402, 1.857, 21.083], [0.034, 5.14, 21.195], [0.864, 8.827, 21.925], [5.812, 0.28, 19.721], [7.36, 4.267, 11.367], [5.374, 5.459, 15.142], [4.339, 0.914, 11.012], [4.083, 10.418, 12.794], [2.177, 0.308, 17.943], [4.852, 7.754, 12.53], [1.737, 1.051, 15.928], [10.242, 1.362, 13.847], [6.1, 0.499, 16.116], [5.365, 2.013, 14.777], [8.351, 1.725, 12.068], [6.202, 9.042, 17.364], [4.092, 5.482, 11.798], [4.483, 7.72, 16.515], [3.228, 2.322, 15.452], [3.135, 4.091, 11.88], [6.353, 5.831, 12.241], [1.689, 4.673, 12.476], [4.246, 1.305, 17.065]]}, "structure_after_r2SCAN": {"cell_angstrom": [10.5, 10.5, 29.0], "elements": "O O O Si O O Si Si O O O O O O Si O O Si Si O O O Si O O Si Si Si Si O O O Si Si O O O O O O O O O Si O Si O O O O O O Si Si Si O Si O Si O Si O O Si O Si Si O O O O O O O Hf Hf O O O Hf O O O Hf O Hf Hf O O O O Hf O Hf O O Hf O Hf O Hf O O Hf O Hf O O O O O O Hf O O O O Hf Hf Hf O O O O O Hf O Hf O O O Hf Hf Hf O O Hf O Hf O O O O O O Be Yb O Yb O O O Yb O O O O Yb Yb Be Yb O O", "tags": "0101010001001100011110011111000000101000011100110011001110000000111100112121111221111222211111112111122221221222211122112221111212112112212211211111111111111111111", "positions_angstrom": [[1.491, 1.993, 8.893], [1.751, 4.444, 10.1], [9.067, 2.102, 5.387], [5.155, 9.211, 13.116], [9.126, 8.83, 7.545], [10.107, 6.051, 11.841], [10.117, 4.784, 8.269], [3.852, 3.66, 6.556], [1.049, 8.034, 7.611], [5.386, 8.698, 9.93], [8.272, 7.332, 5.544], [5.706, 0.946, 8.114], [5.347, 9.104, 14.711], [0.309, 10.147, 8.998], [5.2, 6.271, 7.17], [8.322, 10.027, 5.349], [3.523, 3.583, 8.116], [1.23, 0.66, 9.846], [0.458, 4.62, 11.21], [5.878, 2.33, 12.055], [7.692, 6.392, 13.614], [2.605, 4.09, 5.644], [10.39, 8.672, 8.547], [2.681, 0.071, 10.17], [10.245, 3.37, 11.97], [5.343, 2.955, 13.473], [6.81, 8.914, 10.703], [10.002, 1.811, 12.285], [1.323, 4.971, 6.018], [8.034, 4.657, 5.741], [4.728, 7.453, 6.165], [4.507, 6.543, 8.618], [7.152, 0.854, 8.865], [3.943, 8.838, 6.46], [3.077, 7.623, 10.489], [4.949, 4.838, 6.466], [9.93, 4.742, 9.838], [9.481, 3.463, 7.565], [6.614, 1.457, 5.668], [8.233, 0.871, 7.646], [0.058, 4.29, 5.279], [7.484, 10.053, 9.773], [3.363, 1.161, 19.334], [4.067, 7.963, 9.27], [1.112, 4.947, 7.646], [1.286, 8.006, 5.999], [0.395, 0.997, 11.199], [3.444, 2.8, 10.675], [4.82, 10.1, 6.034], [6.773, 6.34, 7.432], [3.731, 3.236, 13.304], [10.13, 7.764, 9.831], [9.26, 3.594, 5.948], [5.319, 1.043, 6.524], [2.514, 3.221, 9.36], [2.317, 3.948, 15.753], [7.33, 2.704, 11.298], [9.29, 6.03, 7.629], [9.034, 8.709, 5.92], [0.013, 8.662, 5.271], [8.076, 6.075, 6.548], [2.578, 8.879, 5.61], [1.52, 6.485, 5.521], [8.101, 0.973, 6.023], [6.504, 9.559, 12.163], [3.486, 6.947, 11.924], [9.395, 7.421, 11.189], [9.536, 8.366, 12.488], [3.565, 8.89, 8.04], [4.25, 2.17, 6.128], [7.053, 2.141, 9.8], [7.706, 7.518, 10.834], [7.083, 5.272, 22.809], [6.024, 4.356, 13.887], [4.371, 5.509, 22.909], [4.859, 8.981, 19.253], [0.636, 6.195, 14.871], [2.105, 4.076, 19.492], [8.895, 9.978, 18.521], [4.487, 1.606, 22.948], [8.395, 0.157, 22.951], [10.086, 1.568, 17.157], [4.988, 7.012, 18.691], [10.2, 8.785, 19.614], [4.181, 6.056, 14.68], [7.152, 7.199, 22.122], [1.589, 3.465, 21.34], [5.449, 7.222, 23.342], [0.168, 3.389, 22.928], [2.352, 7.108, 13.017], [6.944, 1.663, 17.561], [10.362, 0.451, 15.622], [2.554, 6.591, 16.881], [0.553, 7.155, 16.712], [8.42, 1.224, 20.576], [9.213, 7.617, 15.671], [9.745, 8.979, 22.744], [4.293, 3.864, 17.803], [5.858, 5.266, 18.332], [3.633, 9.07, 17.704], [2.381, 4.703, 17.665], [8.211, 7.957, 23.515], [8.498, 6.082, 20.978], [9.361, 5.009, 22.502], [5.878, 1.856, 21.515], [5.031, 1.945, 18.649], [2.901, 2.015, 21.866], [5.081, 5.296, 21.094], [1.124, 10.078, 19.486], [2.517, 4.921, 22.346], [3.166, -0.102, 23.108], [8.67, 8.912, 21.033], [6.573, 3.777, 21.36], [7.71, 5.718, 18.49], [3.508, 9.192, 20.756], [0.379, 5.312, 17.588], [10.444, 6.669, 22.988], [4.36, 8.836, 22.578], [2.354, 5.41, 14.211], [8.261, 8.753, 17.087], [4.818, 3.556, 23.423], [5.679, -0.084, 23.068], [8.206, 3.196, 22.407], [8.357, 10.24, 15.756], [9.537, 7.502, 18.164], [9.546, 5.41, 19.166], [6.267, 3.495, 19.435], [9.572, 1.701, 22.285], [5.906, 5.782, 16.408], [0.393, 0.251, 22.896], [9.166, 3.494, 19.135], [8.665, 1.676, 18.567], [7.015, 0.016, 21.442], [9.469, 6.933, 13.875], [0.582, 9.222, 16.649], [3.064, 7.249, 22.804], [1.874, 0.119, 21.375], [0.86, 7.097, 19.712], [1.48, 6.726, 21.597], [5.985, 8.67, 21.175], [0.553, 1.734, 20.878], [0.18, 5.003, 20.975], [1.022, 8.695, 21.711], [5.93, 0.163, 19.531], [7.417, 4.276, 11.311], [5.48, 5.324, 15.032], [4.351, 0.869, 10.936], [4.106, 10.345, 12.696], [2.301, 0.144, 17.76], [4.886, 7.698, 12.449], [1.832, 0.839, 15.73], [10.254, 1.303, 13.79], [6.219, 0.364, 15.981], [5.466, 1.849, 14.614], [8.392, 1.705, 11.979], [6.308, 8.915, 17.249], [4.119, 5.429, 11.728], [4.582, 7.583, 16.388], [3.313, 2.133, 15.282], [3.2, 4.02, 11.86], [6.364, 5.784, 12.202], [1.75, 4.592, 12.455], [4.346, 1.152, 16.897]]}, "run_times": ["melt and quench of 2 cells with the learned potential PET-MAD, 64 runs (163 atoms): 3,358 to 9,322 s each on 4 vCPUs (AMD EPYC).", "r²SCAN relaxation in VASP, 128 runs (163 atoms): 1,114 to 22,033 s each on 16 vCPUs (AMD EPYC, Intel Xeon).", "HSE06 single point in VASP, 4 runs (163 atoms): 1,211 to 2,397 s each on 16 vCPUs (AMD EPYC, Intel Xeon)."]}